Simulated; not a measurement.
{"formula": "Nb5W3", "space_group": "P4/mmm", "property": "orbital make-up of the electronic states", "method": {"name": "r²SCAN, with Löwdin's projections of the states", "program": "our DFT code", "known_error": "In our tests on 61 crystals, our DFT code and VASP agreed within 0.05 eV on a centre and 1 point on a share nine times in ten, but another choice of orbitals often changes a share by 10 to 60% of itself, and typically moves a centre by 0.1 eV, or by 0.3 for an early metal's d and 0.7 for a metal's p."}, "notes": ["Our DFT code projects the states on free atoms' orbitals, made orthogonal by Löwdin's method, and our own script averages over energy, so counts and shares are approximate.", "A shell's centre is the mean energy of the middle 80% of its filled states, over all its element's atoms, and its marks are the means around their 10% and 90% points. Its count includes its share of the bonds, so a formally empty shell has one too.", "Energies are from the Fermi level, and states are counted down to −17 eV. A shell may have gaps between its marks, so its centre is a mean and needn't be a level. Weight in a distant band can pull a mark far out, and the centre too.", "Densities of states are of both spins, and are converged to about 5%, except beside narrow peaks and in dips. Those at the Fermi level are averaged over about 0.1 eV, so beside a steep edge they take in its tail.", "The rest of the states lies in shells that aren't named, such as most elements' outer s, or in no orbital, as between the atoms. Most metals' empty p shells aren't projected on, so their neighbours' counts and shares take in part of that weight.", "These states are calculated without spin–orbit coupling, which would split W 5d."], "values": {"filled_shells": {"Nb 4d": {"electrons_per_atom": 4.2, "centre_eV": -1.92, "lower_mark_eV": -3.9, "upper_mark_eV": -0.4}, "W 5d": {"electrons_per_atom": 4.9, "centre_eV": -1.96, "lower_mark_eV": -3.7, "upper_mark_eV": -0.4}}, "states_at_the_fermi_level_per_eV_per_atom": 0.85, "mean_states_per_eV_per_atom_in_ranges_from_the_fermi_level": {"−1.5 to 0 eV": 1.31, "−0.3 to 0 eV": 1.09, "0 to 0.3 eV": 0.63, "0 to 1.5 eV": 0.47}, "shares_at_the_fermi_level_percent": {"Nb 4d": 51, "W 5d": 32, "the rest": 16}, "states_at_the_fermi_level_per_eV_per_atom_of_its_element": {"Nb 4d": 0.7, "W 5d": 0.73}}, "structure": {"cell": {"a": 3.238, "c": 13.052}, "sites": [["Nb", "1a", 0, 0, 0], ["Nb", "2g", 0, 0, 0.2449], ["Nb", "2h", 0.5, 0.5, 0.3781], ["W", "1b", 0, 0, 0.5], ["W", "2h", 0.5, 0.5, 0.1249]], "relaxed_in": "r²SCAN", "starting_structure": "a calculated one from the Alexandria database"}, "ground_state": {"method": "r²SCAN", "program": "our DFT code", "energy_above_hull_meV_per_atom": 15, "magnetic_order": "none"}, "notes_on_the_results": {"notes": ["Within 1.5 eV of the Fermi level the density of states, per eV and atom and averaged over about 0.1 eV, is highest (1.69) at −0.55 eV. It stays above half of that from −2.23 to +0.03 eV, which reaches beyond those 1.5 eV. Within 1.5 eV of the Fermi level it is lowest (0.31) at +0.75 eV."]}, "run_times": {"this_property": ["Our DFT code, r²SCAN single point with density of states (8 atoms, 363 k-points, 2,000-point k-mesh for the density of states): 36 s on 4 vCPUs (AMD EPYC)."]}}